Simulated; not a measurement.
{"formula": "Rb3CeBr6", "space_group": "P2_1/c", "property": "magnetic ground state among collinear orders", "method": {"name": "r²SCAN+U (U = 1 eV on Ce)", "program": "dft", "known_error": "On oxides and halides of Ce and uranium we have tested it on only two measured magnets, which are too few to give its error."}, "notes": ["The moments are spins alone, and a site's is that within a sphere whose radius is about 0.4 of its atom's shortest bond.", "This is the lowest state found from seven collinear starts.", "The electrons with a U may settle in several states, and this is the lowest that a search found in this cell. The moment on Ce is the spin alone, without the orbital moment, which opposes the spin and is usually larger.", "In our tests on UO₂, CeO₂ and CeF₃, the gap in r²SCAN+U was about 1 to 3 eV too narrow (against the measured gaps in Chen and Kaltsoyannis, J. Phys. Chem. C 126, 11426, 2022; Lukens et al., Chemical Science, 2023; and Itoh et al., Journal of Luminescence, 2009)."], "caution": "Some of these results are doubtful; see the notes after them.", "values": {"magnetic_order": "ferromagnetic", "kind_of_order_is_decided_in_this_method": false, "net_moment_μB_per_formula_unit": 1.0, "magnetisation_T": 0.028, "site_moments_μB": {"Ce": 1.01}}, "structure": {"cell": {"a": 8.083, "b": 8.772, "c": 13.874, "beta": 123.23}, "sites": [["Rb", "2a", 0, 0, 0], ["Rb", "4e", 0.2096, 0.0811, 0.7424], ["Ce", "2d", 0.5, 0, 0.5], ["Br", "4e", 0.1517, 0.1746, 0.4454], ["Br", "4e", 0.2585, 0.7215, 0.4223], ["Br", "4e", 0.4032, 0.0597, 0.2677]], "relaxed_in": "r²SCAN+U (U = 1 eV on Ce)", "starting_structure": "a calculated one from the Alexandria database"}, "ground_state": {"method": "r²SCAN+U", "program": "dft", "energy_above_hull_meV_per_atom": 18}, "notes_on_the_results": {"notes": ["The magnetic order is undecided, since the lowest states are too close to rank with confidence. One of them has opposed spins and no net moment, and the values are for another. The spins lie 8.1 Å or more apart and hardly couple, so they would be paramagnetic at all but the lowest temperatures."]}}